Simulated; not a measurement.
{"formula": "Ba5P2O2", "space_group": "Fmmm", "property": "band gap under pressure", "method": {"name": "r²SCAN+rVV10, from cells of slightly less and more volume with the shape and atoms relaxed, at 0 K", "program": "dft", "known_error": "In our tests of r²SCAN on nine mostly stiff crystals without moments, the gap's dE/d ln V was on average 1.0 eV from the measured one and its dE/dP 7 meV per GPa, though a soft crystal's error per GPa can be many times that."}, "caution": "Some of these results are doubtful; see the notes after them.", "structure": {"cell": {"a": 10.27, "b": 10.422, "c": 20.815}, "sites": [["Ba", "8f", 0.25, 0.25, 0.25], ["Ba", "8h", 0, 0.1746, 0], ["Ba", "8i", 0, 0, 0.2335], ["Ba", "16n", 0.2157, 0, 0.3905], ["P", "16m", 0, 0.2288, 0.3559], ["O", "8d", 0.25, 0, 0.25], ["O", "8g", 0.1763, 0, 0]], "relaxed_in": "r²SCAN+rVV10", "starting_structure": "a calculated one from the Alexandria database"}, "values": {"gap_slope_with_pressure_meV_per_GPa": 6.0, "gap_slope_with_log_volume_eV": -0.26, "least_direct_gap_slope_with_log_volume_eV": -0.28, "hydrostatic_bulk_modulus_GPa": 42.7}, "ground_state": {"method": "r²SCAN+rVV10", "program": "dft", "energy_above_hull_meV_per_atom": 30, "band_gap_eV": 0.97, "magnetic_order": "none"}, "notes_on_the_results": {"notes": ["With 2% less and more volume (steps of 0.02 in ln V), and the shape and atoms relaxed, the pressure changes by +0.89 and −0.82 GPa, which is a bulk modulus of 42.7 GPa. Each 1% of volume changes a by 0.39%, b by 0.39% and c by 0.22%.", "The r²SCAN+rVV10 gap changes by +5 meV when squeezed and by −6 meV when stretched, so dE/d ln V is −0.26 eV and dE/dP is 6.0 meV per GPa.", "The least direct gap changes by +5 meV when squeezed and by −6 meV when stretched, so its dE/d ln V is −0.28 eV and its dE/dP is 6.5 meV per GPa.", "Its elastic constants didn't settle whether the structure is mechanically stable, and these results are for it with its symmetry kept.", "A slope of under 1 eV in the volume is within the method's error, so even its sign is unsure.", "The remaining notes are on the crystal's structure and ground state.", "Another structure of this formula, one from Alexandria in space group Ima2, lies 10 meV per atom below the crystal.", "At its size, the gap in r²SCAN+rVV10 is typically 20 to 40% too narrow, by our tests, and can be under half the real one."]}, "run_times": {"this_property": ["r²SCAN+rVV10 relaxation in a fixed cell, 8 runs (18 atoms, 75 k-points): from 12 s (2 steps) to 24 s (5 steps) on 16 vCPUs (AMD EPYC), summing to 2.2 min.", "r²SCAN+rVV10 single point with band energies, 3 runs (18 atoms, 45 k-points, bands at 19 k-points): 7 to 9 s each on 16 vCPUs (AMD EPYC), summing to 25 s.", "Together these used 43 vCPU-minutes."]}}